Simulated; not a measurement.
{"fragment": "SiBrN(CH3)2", "formula": "SiC2H6NBr", "face": "C54-TiSi₂(111)", "about": "Part of a network of reactions for the thermal atomic layer deposition of TiSi2 on itself. The slab was cut from the crystal at rev-vdW-DF2's lattice (a = 4.805, b = 8.267, c = 8.541 Å), and is 6.9 Å thick, with its lowest 42% of atoms held and Si outermost. In rev-vdW-DF2 it had the lowest surface energy of 26 endings of 9 low-index faces that aren't polar, each in its smallest cell, at chemical potentials midway between those of the film's equilibria with its two neighbouring solids. In rev-vdW-DF2's tests of this slab with Cl, CO and an adatom, a finer k-mesh than the energies' moved an energy of adsorption by up to 0.01 eV (1.1%), a wider cell (where the site was the same) by 0.006 eV (0.5%), and more held layers by 0.04 eV (3.5%), where the percentages are of those energies' mean size. The film is taken to be this form of the crystal, though it may grow in another, or be amorphous.", "method": "Plane-wave PAW DFT. rev-vdW-DF2 made the structures and vibrations, from starts that learned potentials proposed, and r²SCAN+rVV10, optB88-vdW and RPBE are single points on those structures. optB88-vdW is close kin to rev-vdW-DF2, so their agreement shows little, and RPBE has no dispersion, so it binds large fragments too weakly. A star marks what is adsorbed. Each fragment is alone in its cell on a clean face, where a film that grows is crowded and rough. Energies are electronic, with no zero-point energy unless they say so. The slab is Ti24Si48, with its lowest 30 atoms held, in a cell of 1.36 nm² by 25 Å, with a dipole correction. Its k-mesh is 2×2 shifted for structures and 3×3 for energies, which are extrapolated from a Gaussian smearing of 0.2 eV. Each energy had a search for lower electronic states. rev-vdW-DF2's also tested for a magnet, and the other methods have spin only where it found one. Free molecules and solids were relaxed in rev-vdW-DF2 too, in cells and meshes of their own, and each method has one cutoff for them and the slab. Atoms count as bonded within 1.22 times the sum of their covalent radii plus 0.1 Å, and hollows of different stacking aren't told apart. Wavenumbers are with the slab held still, so by the reduced mass the stretch of a bond to one of its atoms is too low, by up to about half where that atom is much the lighter.", "search": "The learned potential PET-MAD relaxed 112 starts, which were made by docking it at random sites. It then tried 96 changes to the lowest. Another learned potential relaxed 144 more starts. DFT relaxed 5 of the proposed structures.", "known_errors": ["Against 9 binding energies of H, O and small molecules on Ru, Rh and Ir, derived from measurements, the mean absolute error was 0.33 eV (29% of the mean size) in rev-vdW-DF2, 0.49 (43%) in r²SCAN+rVV10, 0.33 (29%) in optB88-vdW and 0.29 (25%) in RPBE. In rev-vdW-DF2, all of them were too strong. RPBE's error is mostly that of NH₃ and two alkanes, which it binds too weakly or not at all. In rev-vdW-DF2, 7 differences between them of over 0.2 eV (0.61 on average) were 25% off, and 100% had the right sign. So rev-vdW-DF2 missed our pass mark (0.2 eV and 25%, with differences under 50% off and 85% right in sign). Trends between faces are barely tested. No measured case had a halogen, a precursor or a large ligand, or was on Mo or a compound.", "A random 75 early fragments were searched again, about three times as hard and from another seed. In rev-vdW-DF2 that found a state over 0.1 eV lower (3% of a mean formation energy) in 6 of them, by at most 0.8 eV. The larger ones among them had had about 50 to 65 starts on PET-MAD, where later ones have 112."], "first_starts_that_became_something_else_on_PET-MAD": {"SiN(CH3)2* + Br*": 6}, "formation_energy_eV": {"reaction": "2 CH4(g) + NH3(g) + SiH4(g) + HBr(g) → SiBrN(CH3)2* + 5 H2(g)", "rev-vdW-DF2": -0.26, "r²SCAN+rVV10": 0.01, "optB88-vdW": -0.26, "RPBE": 1.31, "range": "1.57 eV, 341% of their mean size (0.27 eV without RPBE)", "signs": "differ, but only by RPBE's"}, "in_rev-vdW-DF2": {"bonded": "N to 1 Si; Si to 2 Si and 1 Ti", "bonds_to_the_slab_Å": {"N5–Si(s)": [2.06], "Si10–Ti(s)": [2.43], "Si10–Si(s)": [2.49, 2.74]}, "own_bonds_Å": {"C1–N5": 1.48, "N5–C6": 1.48, "N5–Si10": 1.86, "Si10–Br11": 2.27}, "bader_charge_e": -0.41, "bader_charges_e": {"C1": 0.28, "N5": -1.49, "C6": 0.28, "Si10": 1.0, "Br11": -0.65}, "work_function_eV": {"clean": 4.68, "with_it": 4.12}, "d_band_centre_of_the_bonded_atoms_when_clean_eV": 1.13, "largest_move_of_a_slab_atom_Å": 0.26, "wavenumbers_cm-1": "34 46 73 108 126 151 178 191 232 261 296 349 404 465 542 876 1013 1070 1102 1140 1211 1382 1407 1422 1429 1440 1449 2921 2926 2991 3000 3005 3009", "poses_and_their_eV_above_it_on_the_structures_mesh": [["N to 1 Si; Si to 2 Si and 1 Ti", 0.0], ["N to 1 Si; Si to 2 Si and 1 Ti", 0.17], ["Si to 1 Si and 1 Ti", 0.27], ["N to 1 Si; Si to 3 Si and 1 Ti", 0.37]], "structure_Å": "C1 0.00 0.00 2.54; H2 0.36 1.03 2.71; H3 0.67 -0.49 1.81; H4 0.01 -0.56 3.48; N5 -1.37 0.05 1.99; C6 -2.29 0.72 2.95; H7 -2.31 0.17 3.90; H8 -1.95 1.75 3.12; H9 -3.31 0.75 2.53; Si10 -2.12 -1.48 1.25; Br11 -2.21 -2.91 3.02; Si(s) -1.53 0.95 0.15; Ti(s) -2.89 -1.04 -1.01; Si(s) -0.91 -2.59 -0.62"}, "run_times": ["a search for a fragment's poses with the learned potential PET-MAD (83 atoms): 473 s on 16 vCPUs (AMD EPYC).", "relaxations with a learned potential, and not DFT (83 atoms): 35 s on one shared H100.", "rev-vdW-DF2 relaxation of a slab, 6 runs (72 to 83 atoms): 25 to 154 s each on 16 vCPUs (AMD EPYC).", "rev-vdW-DF2 single point on a slab, with a search for lower electronic states, 3 runs (72 to 83 atoms): 14 to 272 s each on 16 vCPUs (AMD EPYC).", "r²SCAN+rVV10 single point on a slab, with a search for lower electronic states, 2 runs (72 to 83 atoms): 85 to 262 s each on 16 vCPUs (AMD EPYC).", "optB88-vdW single point on a slab, with a search for lower electronic states, 2 runs (72 to 83 atoms): 27 to 45 s each on 16 vCPUs (AMD EPYC).", "RPBE single point on a slab, with a search for lower electronic states, 2 runs (72 to 83 atoms): 19 to 50 s each on 16 vCPUs (AMD EPYC).", "rev-vdW-DF2 force constants of an adsorbate by finite differences in the DFT code, 2 runs (83 atoms): 315 to 454 s each on 16 vCPUs (AMD EPYC)."]}